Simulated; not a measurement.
{"material": "In₀.₃₁₂₅Al₀.₆₈₇₅N/GaN on GaN(10−10)", "family": "junctions of wurtzite nitrides and oxides", "design": {"substrate": "GaN", "face": "10-10", "first": "In0.3125Al0.6875N", "second": "GaN"}, "junction": "In₀.₃₁₂₅Al₀.₆₈₇₅N/GaN on GaN(10−10)", "substrate": "GaN", "face": "10-10", "method": "VASP 6.6.1, with our DFT code for larger cells. Each layer is strained to the substrate's lattice and relaxed in r²SCAN+rVV10. Its band edges are HSE06's, plus the shift that spin–orbit coupling gives the valence edge in r²SCAN. A superlattice of the two, relaxed in r²SCAN, lines them up. An alloy's conduction edge is the centre of its lowest unfolded valley. For the first layer, our DFT code then relaxed the small cell and several random ones of 256 atoms in r²SCAN+rVV10, under the same strain, and calculated their levels in HSE06. The random cells' mean edges take the place of the small cell's. They are lined up with that cell by the mean potential at their atoms. The two programs' energies are matched at the small cell's highest filled and lowest empty levels, and our DFT code's unfolded weights are scaled to match VASP's in the small cell. The superlattice, the spin–orbit shift and the structures that are shown are the small cell's.", "check_against_measurements": {"summary": "Against ten measured wurtzite junctions, all with GaN or ZnO as one side, changes in the barrier for holes were worse than predicting none. That comes from ScAlN on GaN, which missed a second-hand value (Jin et al., 2020, as quoted by Lonergan et al., 2026) by 0.79 eV. Our DFT code gives the same barrier within 0.01, and the cause is unchecked. Scandium was left out of these rules after that was seen. The other nine missed by 0.07 on average, where their measured barriers average only 0.11 and none is over 0.25, so they miss the bar too. Of four barriers for electrons, two came out at about half the measured value, and one at over twice it. Larger barriers are unchecked, and the gaps weren't scored.", "properties": {"barrier for electrons": {"bar": "missed, with only four measured junctions against the six needed, which were 0.18 eV off on barriers that average 0.33", "least_change_taken_as_resolved": "0.35 eV"}, "barrier for holes": {"bar": "missed, with an error in a change of 0.25 eV, or 0.09 without one junction with scandium, where predicting no change has 0.17 and the bar is half of that", "least_change_taken_as_resolved": "0.35 eV"}}, "failed": {"barrier for holes, counting one junction with scandium, which was then left out of the family": "an error in a change of 0.25 eV, against a bar of 0.09 and 0.17 for predicting no change"}}, "limits": "The atoms are at rest and the interfaces abrupt. Each layer is taken as coherent and uniform, whether or not it could be grown so. This method's gaps are mostly too small, by up to about 0.3 eV in cubic III–V compounds, 0.5 in cubic II–VI ones and 0.9 in ZnO, so it can close a narrow gap that is really open. In the first layer, the small cell lines indium up in a chain, which tends to lift and split its top valence levels. That is why the edges are from larger cells. The splitting and the structures that are shown, the superlattice's too, have the chain, and aren't the random alloy's. The random cells' standard errors are only from the scatter between them, and their edges aren't known to have converged with their size. In the first layer, the highest level of some random cells is a tail state with little of Γ's weight, and their band itself lies lower. The check against measurements was made without the larger cells, so it doesn't test that step.", "definition": "A barrier is the step in energy that a carrier meets in passing from the first layer into the second, as the mean of the superlattice's two interfaces. For electrons it is the second layer's conduction edge less the first's, and for holes the first layer's valence edge less the second's.", "barriers_eV": {"HSE06": {"electrons": 0.183, "holes": -0.185}, "HSE06 with spin–orbit coupling": {"electrons": 0.183, "holes": -0.19}}, "alignment_as_calculated": "of type II, with electrons in the first layer and holes in the second, whose edges lie 3.04 eV apart, though its smaller barrier is near enough to zero for the method's error to change the type", "first_layer": {"material": "In0.3125Al0.6875N", "cell": "one special quasirandom structure of 32 atoms, and 12 random cells of 256 for its edges", "unstrained_a_by_Vegards_law_A": 3.24, "mean_strain_in_plane_percent": -1.1, "strain_along_growth_axis_percent": 0.75, "mean_tensile_stress_in_plane_GPa": -4.8, "mean_bond_lengths_A": {"Al–N": 1.909, "In–N": 2.101}, "band_gap_eV": {"HSE06": 3.226, "HSE06 with spin–orbit coupling": 3.229}, "standard_errors_of_the_random_cells_mean_eV": {"valence_edge": 0.024, "conduction_edge": 0.009, "gap": 0.027}, "small_cells_HSE06_valleys_above_its_own_conduction_edge_eV": {"Γ": [0.0], "U": [2.01, 2.07, 2.02], "K": [2.66], "M": [2.78, 2.97, 2.82]}, "small_cells_r2SCAN_splitting_of_top_two_valence_bands_by_strain_and_its_low_symmetry_eV": 0.108, "small_cells_own_highest_level_above_the_valence_edge_eV": 0.216, "structure_before_relaxing": {"cell_A": [[10.362, 0.0, 0.0], [0.0, 6.364, 0.0], [0.0, -3.182, 5.649]], "symbols": ["In", "N", "Al", "N", "In", "N", "Al", "N", "Al", "N", "In", "N", "In", "N", "Al", "N", "In", "N", "Al", "N", "Al", "N", "Al", "N", "Al", "N", "Al", "N", "Al", "N", "Al", "N"], "positions_A": [[1.295, 0.0, 1.883], [3.238, 0.0, 1.883], [3.886, 1.591, 0.942], [0.648, 1.591, 0.942], [1.295, -1.591, 4.708], [3.238, -1.591, 4.708], [3.886, 0.0, 3.766], [0.648, 0.0, 3.766], [1.295, 3.182, 1.883], [3.238, 3.182, 1.883], [3.886, 4.773, 0.942], [0.648, 4.773, 0.942], [1.295, 1.591, 4.708], [3.238, 1.591, 4.708], [3.886, 3.182, 3.766], [0.648, 3.182, 3.766], [6.476, 0.0, 1.883], [8.419, 0.0, 1.883], [9.067, 1.591, 0.942], [5.829, 1.591, 0.942], [6.476, -1.591, 4.708], [8.419, -1.591, 4.708], [9.067, 0.0, 3.766], [5.829, 0.0, 3.766], [6.476, 3.182, 1.883], [8.419, 3.182, 1.883], [9.067, 4.773, 0.942], [5.829, 4.773, 0.942], [6.476, 1.591, 4.708], [8.419, 1.591, 4.708], [9.067, 3.182, 3.766], [5.829, 3.182, 3.766]]}, "structure_after_relaxing": {"cell_A": [[10.362, 0.0, 0.0], [0.0, 6.364, 0.0], [0.0, -3.182, 5.654]], "symbols": ["In", "N", "Al", "N", "In", "N", "Al", "N", "Al", "N", "In", "N", "In", "N", "Al", "N", "In", "N", "Al", "N", "Al", "N", "Al", "N", "Al", "N", "Al", "N", "Al", "N", "Al", "N"], "positions_A": [[1.258, 0.011, 1.918], [3.43, 0.122, 1.986], [3.92, 1.626, 0.961], [0.518, 1.72, 0.982], [1.318, -1.622, 4.718], [3.467, -1.603, 4.721], [3.989, 0.007, 3.79], [0.427, -0.027, 3.794], [1.205, 3.161, 1.9], [3.142, 3.048, 1.988], [3.917, 4.721, 0.935], [0.54, 4.636, 1.001], [1.249, 1.614, 4.698], [3.378, 1.598, 4.557], [3.962, 3.17, 3.733], [0.458, 3.198, 3.592], [6.49, 0.044, 1.899], [8.608, -0.001, 1.885], [9.016, 1.613, 0.934], [5.797, 1.751, 0.865], [6.449, -1.579, 4.731], [8.364, -1.606, 4.735], [8.966, -0.014, 3.786], [5.861, 0.014, 3.916], [6.512, 3.181, 1.872], [8.387, 3.163, 1.891], [9.006, 4.736, 0.94], [6.025, 4.657, 0.849], [6.517, 1.598, 4.703], [8.417, 1.599, 4.712], [8.952, 3.187, 3.743], [5.888, 3.188, 3.731]]}}, "second_layer": {"material": "GaN", "cell": "four atoms", "unstrained_a_by_Vegards_law_A": 3.182, "mean_strain_in_plane_percent": 0.0, "strain_along_growth_axis_percent": -0.0, "mean_tensile_stress_in_plane_GPa": 0.0, "mean_bond_lengths_A": {"Ga–N": 1.947}, "band_gap_eV": {"HSE06": 3.224, "HSE06 with spin–orbit coupling": 3.222}, "HSE06_valleys_above_conduction_edge_eV": {"Γ": [-0.0], "U": [2.18, 2.18, 2.18], "K": [3.11], "M": [3.15, 3.15, 3.15]}, "r2SCAN_splitting_of_top_two_valence_bands_eV": 0.004, "structure_before_relaxing": {"cell_A": [[5.181, 0.0, 0.0], [0.0, 3.182, 0.0], [0.0, -1.591, 2.756]], "symbols": ["Ga", "N", "Ga", "N"], "positions_A": [[1.295, 0.0, 1.837], [3.238, 0.0, 1.837], [3.886, 1.591, 0.919], [0.648, 1.591, 0.919]]}, "structure_after_relaxing": {"cell_A": [[5.181, 0.0, 0.0], [0.0, 3.182, 0.0], [0.0, -1.591, 2.756]], "symbols": ["Ga", "N", "Ga", "N"], "positions_A": [[1.291, 0.0, 1.837], [3.243, 0.0, 1.837], [3.881, 1.591, 0.919], [0.652, 1.591, 0.919]]}}, "superlattice_before_relaxing": {"cell_A": [[10.362, 0.0, 0.0], [0.0, 6.364, 0.0], [0.0, 0.0, 22.331]], "symbols": ["In", "N", "Al", "N", "In", "N", "Al", "N", "Al", "N", "In", "N", "In", "N", "Al", "N", "In", "N", "Al", "N", "Al", "N", "Al", "N", "Al", "N", "Al", "N", "Al", "N", "Al", "N", "In", "N", "Al", "N", "In", "N", "Al", "N", "Al", "N", "In", "N", "In", "N", "Al", "N", "In", "N", "Al", "N", "Al", "N", "Al", "N", "Al", "N", "Al", "N", "Al", "N", "Al", "N", "Ga", "N", "Ga", "N", "Ga", "N", "Ga", "N", "Ga", "N", "Ga", "N", "Ga", "N", "Ga", "N", "Ga", "N", "Ga", "N", "Ga", "N", "Ga", "N", "Ga", "N", "Ga", "N", "Ga", "N", "Ga", "N", "Ga", "N", "Ga", "N", "Ga", "N", "Ga", "N", "Ga", "N", "Ga", "N", "Ga", "N", "Ga", "N", "Ga", "N", "Ga", "N", "Ga", "N", "Ga", "N", "Ga", "N", "Ga", "N", "Ga", "N", "Ga", "N"], "positions_A": [[1.258, 0.011, 1.918], [3.43, 0.122, 1.986], [3.92, 1.626, 0.961], [0.518, 1.72, 0.982], [1.318, 4.742, 4.718], [3.467, 4.761, 4.721], [3.989, 0.007, 3.79], [0.427, 6.337, 3.794], [1.205, 3.161, 1.9], [3.142, 3.048, 1.988], [3.917, 4.721, 0.935], [0.54, 4.636, 1.001], [1.249, 1.614, 4.698], [3.378, 1.598, 4.557], [3.962, 3.17, 3.733], [0.458, 3.198, 3.592], [6.49, 0.044, 1.899], [8.608, 6.363, 1.885], [9.016, 1.613, 0.934], [5.797, 1.751, 0.865], [6.449, 4.785, 4.731], [8.364, 4.758, 4.735], [8.966, 6.35, 3.786], [5.861, 0.014, 3.916], [6.512, 3.181, 1.872], [8.387, 3.163, 1.891], [9.006, 4.736, 0.94], [6.025, 4.657, 0.849], [6.517, 1.598, 4.703], [8.417, 1.599, 4.712], [8.952, 3.187, 3.743], [5.888, 3.188, 3.731], [1.258, 3.193, 7.572], [3.43, 3.304, 7.641], [3.92, 4.808, 6.615], [0.518, 4.902, 6.637], [1.318, 1.56, 10.372], [3.467, 1.579, 10.375], [3.989, 3.189, 9.444], [0.427, 3.155, 9.448], [1.205, 6.343, 7.554], [3.142, 6.23, 7.643], [3.917, 1.539, 6.589], [0.54, 1.454, 6.655], [1.249, 4.796, 10.352], [3.378, 4.78, 10.212], [3.962, 6.352, 9.387], [0.458, 0.016, 9.246], [6.49, 3.226, 7.553], [8.608, 3.181, 7.539], [9.016, 4.795, 6.589], [5.797, 4.933, 6.519], [6.449, 1.603, 10.385], [8.364, 1.576, 10.389], [8.966, 3.168, 9.44], [5.861, 3.196, 9.57], [6.512, 6.363, 7.526], [8.387, 6.345, 7.545], [9.006, 1.554, 6.594], [6.025, 1.475, 6.503], [6.517, 4.78, 10.357], [8.417, 4.781, 10.366], [8.952, 0.005, 9.397], [5.888, 0.006, 9.385], [1.291, 0.0, 13.145], [3.243, -0.0, 13.145], [3.881, 1.591, 12.227], [0.652, 1.591, 12.227], [1.291, 4.773, 15.901], [3.243, 4.773, 15.901], [3.881, 6.364, 14.982], [0.652, 0.0, 14.982], [1.291, 3.182, 18.657], [3.243, 3.182, 18.657], [3.881, 4.773, 17.738], [0.652, 4.773, 17.738], [1.291, 1.591, 21.412], [3.243, 1.591, 21.412], [3.881, 3.182, 20.494], [0.652, 3.182, 20.494], [1.291, 3.182, 13.145], [3.243, 3.182, 13.145], [3.881, 4.773, 12.227], [0.652, 4.773, 12.227], [1.291, 1.591, 15.901], [3.243, 1.591, 15.901], [3.881, 3.182, 14.982], [0.652, 3.182, 14.982], [1.291, 0.0, 18.657], [3.243, -0.0, 18.657], [3.881, 1.591, 17.738], [0.652, 1.591, 17.738], [1.291, 4.773, 21.412], [3.243, 4.773, 21.412], [3.881, 6.364, 20.494], [0.652, -0.0, 20.494], [6.472, 0.0, 13.145], [8.424, -0.0, 13.145], [9.062, 1.591, 12.227], [5.833, 1.591, 12.227], [6.472, 4.773, 15.901], [8.424, 4.773, 15.901], [9.062, 6.364, 14.982], [5.833, 0.0, 14.982], [6.472, 3.182, 18.657], [8.424, 3.182, 18.657], [9.062, 4.773, 17.738], [5.833, 4.773, 17.738], [6.472, 1.591, 21.412], [8.424, 1.591, 21.412], [9.062, 3.182, 20.494], [5.833, 3.182, 20.494], [6.472, 3.182, 13.145], [8.424, 3.182, 13.145], [9.062, 4.773, 12.227], [5.833, 4.773, 12.227], [6.472, 1.591, 15.901], [8.424, 1.591, 15.901], [9.062, 3.182, 14.982], [5.833, 3.182, 14.982], [6.472, 0.0, 18.657], [8.424, -0.0, 18.657], [9.062, 1.591, 17.738], [5.833, 1.591, 17.738], [6.472, 4.773, 21.412], [8.424, 4.773, 21.412], [9.062, 6.364, 20.494], [5.833, -0.0, 20.494]]}, "superlattice_after_relaxing": {"cell_A": [[10.362, 0.0, 0.0], [0.0, 6.364, 0.0], [0.0, 0.0, 22.331]], "symbols": ["In", "N", "Al", "N", "In", "N", "Al", "N", "Al", "N", "In", "N", "In", "N", "Al", "N", "In", "N", "Al", "N", "Al", "N", "Al", "N", "Al", "N", "Al", "N", "Al", "N", "Al", "N", "In", "N", "Al", "N", "In", "N", "Al", "N", "Al", "N", "In", "N", "In", "N", "Al", "N", "In", "N", "Al", "N", "Al", "N", "Al", "N", "Al", "N", "Al", "N", "Al", "N", "Al", "N", "Ga", "N", "Ga", "N", "Ga", "N", "Ga", "N", "Ga", "N", "Ga", "N", "Ga", "N", "Ga", "N", "Ga", "N", "Ga", "N", "Ga", "N", "Ga", "N", "Ga", "N", "Ga", "N", "Ga", "N", "Ga", "N", "Ga", "N", "Ga", "N", "Ga", "N", "Ga", "N", "Ga", "N", "Ga", "N", "Ga", "N", "Ga", "N", "Ga", "N", "Ga", "N", "Ga", "N", "Ga", "N", "Ga", "N", "Ga", "N", "Ga", "N", "Ga", "N"], "positions_A": [[1.253, 0.014, 1.826], [3.41, 0.117, 2.022], [3.86, 1.635, 1.017], [0.562, 1.738, 0.85], [1.324, 4.742, 4.682], [3.472, 4.761, 4.735], [3.994, 0.007, 3.808], [0.448, 6.341, 3.732], [1.22, 3.167, 1.838], [3.128, 3.063, 2.036], [3.864, 4.723, 0.94], [0.593, 4.627, 0.851], [1.26, 1.616, 4.665], [3.391, 1.6, 4.586], [3.969, 3.173, 3.759], [0.458, 3.198, 3.536], [6.492, 0.043, 1.898], [8.627, 6.364, 1.896], [9.056, 1.624, 0.977], [5.741, 1.769, 0.934], [6.461, 4.783, 4.737], [8.38, 4.759, 4.729], [8.981, 6.351, 3.788], [5.872, 0.012, 3.925], [6.506, 3.179, 1.914], [8.394, 3.167, 1.91], [9.054, 4.731, 0.976], [5.968, 4.639, 0.916], [6.524, 1.595, 4.716], [8.431, 1.597, 4.713], [8.959, 3.187, 3.748], [5.897, 3.186, 3.762], [1.254, 3.197, 7.602], [3.429, 3.323, 7.661], [3.928, 4.804, 6.615], [0.534, 4.893, 6.614], [1.313, 1.534, 10.396], [3.449, 1.57, 10.264], [3.994, 3.201, 9.46], [0.447, 3.178, 9.514], [1.22, 6.334, 7.542], [3.149, 6.212, 7.644], [3.917, 1.546, 6.621], [0.563, 1.457, 6.643], [1.313, 4.816, 10.409], [3.446, 4.783, 10.325], [3.968, 6.33, 9.377], [0.478, -0.012, 9.241], [6.505, 3.221, 7.572], [8.63, 3.181, 7.521], [9.031, 4.791, 6.568], [5.81, 4.919, 6.522], [6.469, 1.559, 10.344], [8.375, 1.566, 10.28], [8.98, 3.177, 9.411], [5.865, 3.181, 9.597], [6.523, 6.355, 7.508], [8.401, 6.34, 7.509], [9.026, 1.553, 6.581], [6.03, 1.478, 6.513], [6.472, 4.798, 10.355], [8.375, 4.783, 10.287], [8.97, -0.011, 9.342], [5.886, -0.006, 9.346], [1.28, -0.002, 13.238], [3.247, 0.002, 13.111], [3.932, 1.581, 12.178], [0.596, 1.575, 12.376], [1.286, 4.772, 15.936], [3.242, 4.772, 15.891], [3.879, 6.364, 14.966], [0.645, -0.001, 15.051], [1.283, 3.178, 18.641], [3.237, 3.169, 18.637], [3.877, 4.778, 17.74], [0.644, 4.78, 17.761], [1.28, 1.623, 21.404], [3.249, 1.602, 21.523], [3.869, 3.166, 20.477], [0.627, 3.166, 20.444], [1.279, 3.179, 13.208], [3.251, 3.176, 13.096], [3.936, 4.778, 12.205], [0.592, 4.784, 12.384], [1.285, 1.591, 15.932], [3.24, 1.592, 15.878], [3.879, 3.181, 14.958], [0.648, 3.182, 15.034], [1.282, 0.007, 18.674], [3.24, 0.019, 18.654], [3.882, 1.591, 17.714], [0.639, 1.586, 17.751], [1.229, 4.749, 21.362], [3.17, 4.775, 21.284], [3.87, 6.394, 20.5], [0.635, 0.021, 20.506], [6.478, 0.0, 13.132], [8.414, -0.001, 13.132], [9.016, 1.583, 12.176], [5.88, 1.57, 12.152], [6.467, 4.773, 15.889], [8.418, 4.772, 15.906], [9.058, 6.363, 14.978], [5.828, 0.0, 14.963], [6.464, 3.183, 18.641], [8.411, 3.181, 18.68], [9.053, 4.776, 17.758], [5.829, 4.782, 17.732], [6.445, 1.634, 21.447], [8.403, 1.598, 21.517], [9.045, 3.171, 20.528], [5.823, 3.192, 20.47], [6.473, 3.179, 13.1], [8.413, 3.178, 13.119], [9.014, 4.775, 12.181], [5.884, 4.79, 12.16], [6.469, 1.592, 15.885], [8.418, 1.591, 15.901], [9.057, 3.182, 14.971], [5.831, 3.183, 14.947], [6.463, 0.006, 18.674], [8.414, 0.004, 18.695], [9.051, 1.59, 17.751], [5.832, 1.588, 17.725], [6.508, 4.756, 21.406], [8.457, 4.771, 21.492], [9.045, 6.38, 20.55], [5.83, 0.011, 20.533]]}, "run_times": ["r²SCAN+rVV10 relaxation of the 32-atom cell in our DFT code (32 atoms): 19 s on 16 vCPUs (Intel Xeon).", "HSE06 levels of the 32-atom cell in our DFT code (32 atoms): 49 s on 16 vCPUs (Intel Xeon).", "r²SCAN+rVV10 relaxation of a random cell of 256 atoms in our DFT code, 12 runs (256 atoms): 122 to 374 s each on 32 vCPUs (AMD EPYC, Intel Xeon).", "HSE06 levels of a random cell of 256 atoms in our DFT code, 6 runs (256 atoms): 95 to 264 s each on 32 vCPUs (AMD EPYC, Intel Xeon).", "HSE06 levels of a random cell of 256 atoms in our DFT code, 6 runs (256 atoms): 15 to 23 s each on one H100."]}